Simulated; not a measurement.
{"formula": "RhGa5", "space_group": "I4/mcm", "property": "orbital make-up of the electronic states", "method": {"name": "r²SCAN, with Löwdin's projections of the states", "program": "our DFT code", "known_error": "In our tests on 61 crystals, our DFT code and VASP agreed within 0.05 eV on a centre and 1 point on a share nine times in ten, but another choice of orbitals often changes a share by 10 to 60% of itself, and typically moves a centre by 0.1 eV, or by 0.3 for an early metal's d and 0.7 for a metal's p."}, "notes": ["Our DFT code projects the states on free atoms' orbitals, made orthogonal by Löwdin's method, and our own script averages over energy, so counts and shares are approximate.", "A shell's centre is the mean energy of the middle 80% of its filled states, over all its element's atoms, and its marks are the means around their 10% and 90% points. Its count includes its share of the bonds, so a formally empty shell has one too.", "Energies are from the Fermi level, and states are counted down to −12 eV, or −17 for Ga 4s and Ga 4p. A shell may have gaps between its marks, so its centre is a mean and needn't be a level. Weight in a distant band can pull a mark far out, and the centre too.", "Densities of states are of both spins, and are converged to about 5%, except beside narrow peaks and in dips. Those at the Fermi level are averaged over about 0.1 eV, so beside a steep edge they take in its tail.", "The rest of the states lies in shells that aren't named, such as most elements' outer s, or in no orbital, as between the atoms. Most metals' empty p shells aren't projected on, so their neighbours' counts and shares take in part of that weight."], "structure": {"cell": {"a": 6.463, "c": 9.59}, "sites": [["Rh", "4a", 0, 0, 0.25], ["Ga", "4c", 0, 0, 0], ["Ga", "16l", 0.1494, 0.6494, 0.1425]], "relaxed_in": "r²SCAN", "starting_structure": "a calculated one, made by putting other elements into a structure from the Materials Project or the Crystallography Open Database and relaxing it with the learned potential PET-OMat"}, "values": {"filled_shells": {"Rh 4d": {"electrons_per_atom": 8.3, "centre_eV": -3.15, "lower_mark_eV": -5.3, "upper_mark_eV": -1.4}, "Ga 4s": {"electrons_per_atom": 1.1, "centre_eV": -6.17, "lower_mark_eV": -10.0, "upper_mark_eV": -1.4}, "Ga 4p": {"electrons_per_atom": 1.9, "centre_eV": -3.99, "lower_mark_eV": -8.9, "upper_mark_eV": -0.7}}, "states_at_the_fermi_level_per_eV_per_atom": 0.37, "mean_states_per_eV_per_atom_in_ranges_from_the_fermi_level": {"−1.5 to 0 eV": 0.42, "−0.3 to 0 eV": 0.33, "0 to 0.3 eV": 0.31, "0 to 1.5 eV": 0.22}, "shares_at_the_fermi_level_percent": {"Ga 4p": 66, "Ga 4s": 19, "Rh 4d": 12, "the rest": 3}, "states_at_the_fermi_level_per_eV_per_atom_of_its_element": {"Rh 4d": 0.26, "Ga 4s": 0.088, "Ga 4p": 0.3}}, "ground_state": {"method": "r²SCAN", "program": "our DFT code", "energy_above_hull_meV_per_atom": 1, "magnetic_order": "none"}, "notes_on_the_results": {"notes": ["Within 1.5 eV of the Fermi level the density of states, per eV and atom and averaged over about 0.1 eV, is highest (0.56) at the lower end of that range. Within 1.5 eV of the Fermi level it is lowest (0.12) at +0.90 eV."]}, "run_times": {"this_property": ["Our DFT code, r²SCAN single point with density of states (12 atoms, 8×8×8 k-mesh, 14×14×14 k-mesh for the density of states): 22 s on 16 vCPUs (AMD EPYC)."]}}